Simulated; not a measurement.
{"material": "amorphous LuTaO₄ on Ge", "family": "amorphous insulators on silicon, germanium and other cubic channels", "design": {"channel": "Ge", "host": "Lu", "guest": "Ta", "share": 0.5, "nitrogen": 0}, "what": "one periodic stack of amorphous LuTaO₄ and Ge(001), with two interfaces", "formula": "Lu20Ta20Ge88O96", "method": "A stack is periodic, with two abrupt interfaces on Ge(001), and has no native oxide, interlayer, hydrogen or fixed charge. The insulator has just enough extra anions to take the electrons of the faces' cut bonds. The insulator was melted and quenched between the faces by the learned potential PET-MAD, with every mass set to 25 u, under restraints that keep the channel whole, its back bonds free of anions, the anions apart and the film unpolarised. Then r²SCAN relaxed it for up to about eight steps at one k-point, with the channel's inner planes held, and lined up the two sides by the potentials at their atoms. The insulator's edges are medians over 6 cells of the glass alone, which PET-MAD quenched and r²SCAN relaxed. They are from PBE0 with 1/ε∞ of exact exchange, in one snapshot of PET-MAD's zero-point and 300 K vibrations. The channel's edges are HSE06's at r²SCAN's lattice, with the valence edge raised as spin–orbit coupling raises r²SCAN's. The code is our DFT code, but for the channel's lattice and spin–orbit shift and the glass's ε∞, which are VASP's.", "check_against_measurements": {"summary": "This method failed its check, against internal photoemission from one group on 12 channels and photoemission from seven groups on silicon. Between channels, a change in the insulator's conduction edge over the channel's valence edge was 0.68 eV off (root mean square), where 0.5 was allowed and predicting no change gives 0.70. A change of insulator was 0.69 eV off for electrons, against 0.64, and 0.87 for holes, against 0.92. Without silica, both were about twice as far off as predicting no change. Against internal photoemission, the conduction edges of insulators other than silica lay 0.5 eV too low on silicon, on average, and 0.5 eV too high on germanium. Barriers for holes were 0.7 eV too high on average, and Al₂O₃'s and HfO₂'s on silicon 0.9 to 2.3 eV too high. Nine of the alloy channels weren't compared, SiGe among them. The channel's gap, which the barrier for electrons subtracts, is unchecked, as are the density, the permittivity and the bonds.", "properties": {}}, "caveats": ["The potential feels no long-range field, and it sets where the ions near the interface end up, and so the interface's dipole. Melting eight pairs again in r²SCAN moved their mean barriers by up to 0.7 eV, and the standard errors leave that out.", "A stack has a gap if r²SCAN gives it over 0.3 eV at its one k-point. The others are averaged in, and the mean is unsound if they are the majority.", "By our own rule, a cell is partly crystallised if its cations' strongest Bragg peak is over half a perfect crystal's. Glassy ones have 0.15 to 0.4 of it, and some lie between.", "The hybrid's gaps of these glasses can miss those of real films by about 2 eV either way. Silica's is 9.9 eV against a measured 8.9 (Afanas'ev and Stesmans, 2000)."], "this_stack": {"electron_barrier_ev": 1.984, "hole_barrier_ev": 3.367, "r2scan_gap_at_one_k_point_ev": 0.853}, "mean_of_all_stacks": {"electron_barrier_ev": 2.409, "hole_barrier_ev": 2.942, "percent_with_a_gap": 100.0}, "partly_crystallised": false, "strongest_bragg_peak_of_the_cations": 0.241, "mean_atom_of_the_channel_faces": {"bonds_to_insulator_anions": 2.062, "bonds_to_insulator_cations": 0.0, "bonds_along_the_face": 0.0, "share_with_under_four_bonds": 0.0}, "largest_force_left_ev_angstrom": 0.097, "quench_ps": 13.8, "structure_from_learned_potential": {"lattice_angstrom": [[11.361, 0.0, 0.0], [0.0, 11.361, 0.0], [0.0, 0.0, 32.396]], "sites_fractional": [["Ge", 0.0491, 0.0161, 0.4431], ["Ge", 0.2354, 0.2561, 0.4349], ["Ge", 0.9644, 0.483, 0.4389], ["Ge", 0.2734, 0.7653, 0.4453], ["Ge", 0.4649, 0.9951, 0.4383], ["Ge", 0.7863, 0.2545, 0.4321], ["Ge", 0.5401, 0.519, 0.4423], ["Ge", 0.7099, 0.7621, 0.4409], ["Ge", 0.1171, 0.3918, 0.394], ["Ge", 0.3664, 0.1332, 0.3924], ["Ge", 0.1388, 0.8696, 0.3966], ["Ge", 0.3848, 0.6234, 0.4005], ["Ge", 0.6363, 0.3761, 0.3951], ["Ge", 0.8965, 0.1121, 0.3933], ["Ge", 0.6051, 0.885, 0.3926], ["Ge", 0.8636, 0.6393, 0.3995], ["Ge", 0.0063, 0.2519, 0.3502], ["Ge", 0.2496, 0.0003, 0.3501], ["Ge", 0.0002, 0.752, 0.354], ["Ge", 0.2545, 0.5075, 0.3531], ["Ge", 0.5035, 0.2536, 0.3521], ["Ge", 0.7503, 0.0002, 0.3521], ["Ge", 0.4947, 0.7474, 0.3508], ["Ge", 0.7539, 0.5061, 0.3514], ["Ge", 0.125, 0.125, 0.3069], ["Ge", 0.375, 0.375, 0.3069], ["Ge", 0.125, 0.625, 0.3069], ["Ge", 0.375, 0.875, 0.3069], ["Ge", 0.625, 0.125, 0.3069], ["Ge", 0.875, 0.375, 0.3069], ["Ge", 0.625, 0.625, 0.3069], ["Ge", 0.875, 0.875, 0.3069], ["Ge", 0.0, 0.0, 0.263], ["Ge", 0.25, 0.25, 0.263], ["Ge", 0.0, 0.5, 0.263], ["Ge", 0.25, 0.75, 0.263], ["Ge", 0.5, 0.0, 0.263], ["Ge", 0.75, 0.25, 0.263], ["Ge", 0.5, 0.5, 0.263], ["Ge", 0.75, 0.75, 0.263], ["Ge", 0.125, 0.375, 0.2192], ["Ge", 0.375, 0.125, 0.2192], ["Ge", 0.125, 0.875, 0.2192], ["Ge", 0.375, 0.625, 0.2192], ["Ge", 0.625, 0.375, 0.2192], ["Ge", 0.875, 0.125, 0.2192], ["Ge", 0.625, 0.875, 0.2192], ["Ge", 0.875, 0.625, 0.2192], ["Ge", 0.0, 0.25, 0.1753], ["Ge", 0.25, 0.0, 0.1753], ["Ge", 0.0, 0.75, 0.1753], ["Ge", 0.25, 0.5, 0.1753], ["Ge", 0.5, 0.25, 0.1753], ["Ge", 0.75, 0.0, 0.1753], ["Ge", 0.5, 0.75, 0.1753], ["Ge", 0.75, 0.5, 0.1753], ["Ge", 0.125, 0.125, 0.1315], ["Ge", 0.375, 0.375, 0.1315], ["Ge", 0.125, 0.625, 0.1315], ["Ge", 0.375, 0.875, 0.1315], ["Ge", 0.625, 0.125, 0.1315], ["Ge", 0.875, 0.375, 0.1315], ["Ge", 0.625, 0.625, 0.1315], ["Ge", 0.875, 0.875, 0.1315], ["Ge", 0.9964, 0.001, 0.0895], ["Ge", 0.258, 0.2459, 0.0881], ["Ge", 0.0044, 0.4996, 0.0854], ["Ge", 0.2516, 0.7479, 0.0842], ["Ge", 0.5091, 0.9927, 0.0855], ["Ge", 0.7502, 0.2487, 0.0868], ["Ge", 0.4916, 0.5108, 0.0883], ["Ge", 0.7528, 0.7469, 0.0869], ["Ge", 0.1401, 0.3736, 0.0443], ["Ge", 0.3893, 0.1269, 0.0438], ["Ge", 0.1206, 0.8819, 0.0459], ["Ge", 0.3825, 0.6292, 0.0359], ["Ge", 0.6218, 0.3868, 0.0498], ["Ge", 0.8721, 0.1143, 0.0434], ["Ge", 0.6489, 0.8807, 0.0398], ["Ge", 0.877, 0.6241, 0.0414], ["Ge", 0.024, 0.2285, 0.0072], ["Ge", 0.2357, 0.0245, 0.0059], ["Ge", 0.9887, 0.7693, 0.0002], ["Ge", 0.2902, 0.4594, 0.9953], ["Ge", 0.5091, 0.2684, 0.0028], ["Ge", 0.7925, 0.9823, 0.983], ["Ge", 0.542, 0.7363, 0.9937], ["Ge", 0.7307, 0.5092, 0.0015], ["O", 0.1003, 0.774, 0.8881], ["Lu", 0.1707, 0.1452, 0.5237], ["O", 0.2252, 0.5467, 0.8697], ["Lu", 0.583, 0.4518, 0.8295], ["O", 0.0587, 0.9108, 0.6568], ["O", 0.4878, 0.3509, 0.5747], ["O", 0.982, 0.7255, 0.7312], ["Lu", 0.3572, 0.2603, 0.7623], ["Ta", 0.457, 0.9567, 0.6781], ["Lu", 0.5824, 0.9914, 0.7625], ["O", 0.96, 0.3978, 0.8149], ["O", 0.511, 0.777, 0.9402], ["O", 0.8534, 0.2188, 0.7009], ["Ta", 0.8857, 0.5207, 0.6091], ["O", 0.6247, 0.6432, 0.4621], ["Ta", 0.8929, 0.443, 0.8668], ["Lu", 0.1824, 0.0317, 0.6376], ["Ta", 0.5414, 0.4206, 0.7117], ["O", 0.6394, 0.2136, 0.9787], ["O", 0.9497, 0.6478, 0.6501], ["O", 0.8342, 0.9337, 0.6375], ["Ta", 0.8722, 0.6145, 0.7032], ["O", 0.131, 0.3312, 0.8683], ["O", 0.6035, 0.3469, 0.6506], ["Lu", 0.0911, 0.2237, 0.8158], ["Lu", 0.9635, 0.8103, 0.6155], ["O", 0.0939, 0.9822, 0.9222], ["O", 0.5416, 0.9319, 0.6278], ["O", 0.2953, 0.7158, 0.9227], ["O", 0.1419, 0.1376, 0.9837], ["Ta", 0.3223, 0.7726, 0.789], ["O", 0.5326, 0.0839, 0.4769], ["O", 0.936, 0.1784, 0.7793], ["O", 0.8731, 0.3647, 0.4564], ["Lu", 0.837, 0.3335, 0.765], ["O", 0.9879, 0.6337, 0.8174], ["O", 0.9694, 0.2764, 0.9598], ["O", 0.7631, 0.4229, 0.5868], ["O", 0.8967, 0.8659, 0.9694], ["O", 0.5468, 0.0185, 0.8745], ["O", 0.3669, 0.0714, 0.633], ["O", 0.3618, 0.8935, 0.4635], ["Ta", 0.5917, 0.6994, 0.7492], ["Lu", 0.9321, 0.0358, 0.6817], ["O", 0.7365, 0.0523, 0.8055], ["O", 0.2222, 0.4871, 0.9462], ["Ta", 0.4444, 0.6815, 0.8915], ["Lu", 0.2016, 0.8703, 0.5355], ["O", 0.9097, 0.4882, 0.7348], ["Ta", 0.6972, 0.0308, 0.5057], ["O", 0.7002, 0.3662, 0.7197], ["O", 0.8909, 0.6434, 0.571], ["O", 0.6348, 0.6152, 0.9787], ["O", 0.7771, 0.9018, 0.8823], ["O", 0.6604, 0.9444, 0.9551], ["Lu", 0.0618, 0.6087, 0.5389], ["O", 0.5182, 0.0832, 0.7049], ["O", 0.1902, 0.6557, 0.7815], ["O", 0.2973, 0.9379, 0.9656], ["O", 0.0916, 0.7684, 0.5698], ["O", 0.4051, 0.3337, 0.6961], ["Ta", 0.2227, 0.8801, 0.9166], ["Ta", 0.4407, 0.0107, 0.5794], ["Lu", 0.4141, 0.2626, 0.6353], ["O", 0.5391, 0.8499, 0.7101], ["O", 0.651, 0.2206, 0.5343], ["O", 0.7858, 0.5107, 0.6619], ["O", 0.3619, 0.8748, 0.5697], ["O", 0.4999, 0.4266, 0.4818], ["O", 0.0112, 0.0901, 0.8563], ["O", 0.5801, 0.7539, 0.8701], ["O", 0.3753, 0.9268, 0.7731], ["O", 0.4914, 0.1285, 0.795], ["O", 0.7698, 0.416, 0.9604], ["O", 0.3703, 0.7234, 0.8407], ["Lu", 0.1351, 0.4959, 0.8154], ["O", 0.9396, 0.3713, 0.6432], ["O", 0.5566, 0.1539, 0.6058], ["Ta", 0.073, 0.2986, 0.6105], ["O", 0.7659, 0.1418, 0.4695], ["O", 0.273, 0.1812, 0.8999], ["O", 0.056, 0.2502, 0.5574], ["O", 0.6646, 0.2492, 0.8988], ["O", 0.1672, 0.0227, 0.574], ["Lu", 0.3704, 0.0993, 0.8511], ["O", 0.2416, 0.1105, 0.7985], ["Ta", 0.6408, 0.2962, 0.5848], ["O", 0.9937, 0.5427, 0.8993], ["Ta", 0.2208, 0.0128, 0.7472], ["O", 0.2091, 0.7211, 0.4924], ["O", 0.7049, 0.3212, 0.8096], ["O", 0.2094, 0.3531, 0.7849], ["Ta", 0.7706, 0.254, 0.9405], ["O", 0.8821, 0.2986, 0.8918], ["O", 0.6275, 0.5813, 0.7853], ["Lu", 0.9619, 0.9221, 0.879], ["O", 0.3665, 0.126, 0.5454], ["O", 0.4708, 0.5243, 0.8859], ["O", 0.8334, 0.0935, 0.945], ["O", 0.0822, 0.6915, 0.9657], ["O", 0.4931, 0.3982, 0.7666], ["O", 0.7671, 0.2065, 0.6222], ["Ta", 0.781, 0.3236, 0.6656], ["O", 0.4157, 0.6894, 0.7541], ["Lu", 0.3171, 0.3642, 0.8931], ["Ta", 0.6265, 0.8954, 0.9004], ["O", 0.3081, 0.9319, 0.8738], ["O", 0.8126, 0.9824, 0.7328], ["O", 0.7476, 0.5038, 0.8628], ["O", 0.8052, 0.0243, 0.5475], ["O", 0.0395, 0.4736, 0.587], ["O", 0.6123, 0.8224, 0.7857], ["O", 0.0441, 0.1597, 0.6425], ["O", 0.1205, 0.1571, 0.4523], ["O", 0.7227, 0.8814, 0.4792], ["O", 0.1711, 0.8662, 0.7859], ["Lu", 0.0824, 0.182, 0.9123], ["O", 0.2329, 0.3024, 0.619], ["O", 0.7428, 0.7002, 0.7189], ["O", 0.2915, 0.9341, 0.6956], ["O", 0.2546, 0.1497, 0.7194], ["O", 0.0535, 0.0128, 0.7403], ["O", 0.5837, 0.9824, 0.5495], ["Ta", 0.1378, 0.6155, 0.9144], ["O", 0.9459, 0.8808, 0.8093], ["O", 0.3998, 0.3556, 0.9722], ["O", 0.4485, 0.2939, 0.8507], ["O", 0.0851, 0.9802, 0.4952], ["O", 0.5412, 0.5772, 0.7017], ["Lu", 0.7079, 0.024, 0.6046], ["Ta", 0.8826, 0.022, 0.7813], ["Lu", 0.4655, 0.2654, 0.5107], ["O", 0.2868, 0.273, 0.4861], ["Ta", 0.0394, 0.7505, 0.7838], ["Lu", 0.6265, 0.1788, 0.84], ["O", 0.0181, 0.541, 0.4838]]}, "structure_after_r2scan": {"lattice_angstrom": [[11.361, 0.0, 0.0], [0.0, 11.361, 0.0], [0.0, 0.0, 32.396]], "sites_fractional": [["Ge", 0.0422, 0.0135, 0.4403], ["Ge", 0.2275, 0.2515, 0.4342], ["Ge", 0.9603, 0.48, 0.4387], ["Ge", 0.2736, 0.769, 0.442], ["Ge", 0.4631, 0.996, 0.4354], ["Ge", 0.7817, 0.2506, 0.4326], ["Ge", 0.5343, 0.5123, 0.4417], ["Ge", 0.7025, 0.7552, 0.4401], ["Ge", 0.1141, 0.3906, 0.3941], ["Ge", 0.3636, 0.1354, 0.3916], ["Ge", 0.1364, 0.8696, 0.3949], ["Ge", 0.3828, 0.6214, 0.4004], ["Ge", 0.6338, 0.3735, 0.3955], ["Ge", 0.8905, 0.112, 0.393], ["Ge", 0.6049, 0.8829, 0.3919], ["Ge", 0.8612, 0.6371, 0.3998], ["Ge", 0.0047, 0.2498, 0.35], ["Ge", 0.2484, 0.0001, 0.3492], ["Ge", 0.9979, 0.7497, 0.353], ["Ge", 0.2527, 0.5058, 0.3523], ["Ge", 0.5026, 0.2537, 0.3511], ["Ge", 0.7491, 0.9986, 0.3511], ["Ge", 0.4932, 0.7453, 0.3502], ["Ge", 0.7521, 0.5037, 0.3512], ["Ge", 0.125, 0.125, 0.3069], ["Ge", 0.375, 0.375, 0.3069], ["Ge", 0.125, 0.625, 0.3069], ["Ge", 0.375, 0.875, 0.3069], ["Ge", 0.625, 0.125, 0.3069], ["Ge", 0.875, 0.375, 0.3069], ["Ge", 0.625, 0.625, 0.3069], ["Ge", 0.875, 0.875, 0.3069], ["Ge", 0.0, 0.0, 0.263], ["Ge", 0.25, 0.25, 0.263], ["Ge", 0.0, 0.5, 0.263], ["Ge", 0.25, 0.75, 0.263], ["Ge", 0.5, 0.0, 0.263], ["Ge", 0.75, 0.25, 0.263], ["Ge", 0.5, 0.5, 0.263], ["Ge", 0.75, 0.75, 0.263], ["Ge", 0.125, 0.375, 0.2192], ["Ge", 0.375, 0.125, 0.2192], ["Ge", 0.125, 0.875, 0.2192], ["Ge", 0.375, 0.625, 0.2192], ["Ge", 0.625, 0.375, 0.2192], ["Ge", 0.875, 0.125, 0.2192], ["Ge", 0.625, 0.875, 0.2192], ["Ge", 0.875, 0.625, 0.2192], ["Ge", 0.0, 0.25, 0.1753], ["Ge", 0.25, 0.0, 0.1753], ["Ge", 0.0, 0.75, 0.1753], ["Ge", 0.25, 0.5, 0.1753], ["Ge", 0.5, 0.25, 0.1753], ["Ge", 0.75, 0.0, 0.1753], ["Ge", 0.5, 0.75, 0.1753], ["Ge", 0.75, 0.5, 0.1753], ["Ge", 0.125, 0.125, 0.1315], ["Ge", 0.375, 0.375, 0.1315], ["Ge", 0.125, 0.625, 0.1315], ["Ge", 0.375, 0.875, 0.1315], ["Ge", 0.625, 0.125, 0.1315], ["Ge", 0.875, 0.375, 0.1315], ["Ge", 0.625, 0.625, 0.1315], ["Ge", 0.875, 0.875, 0.1315], ["Ge", 0.994, 0.0027, 0.0899], ["Ge", 0.2571, 0.2455, 0.0883], ["Ge", 0.004, 0.4999, 0.0858], ["Ge", 0.2495, 0.7478, 0.0849], ["Ge", 0.5076, 0.9933, 0.0857], ["Ge", 0.7492, 0.2485, 0.0874], ["Ge", 0.4912, 0.5102, 0.0886], ["Ge", 0.7528, 0.746, 0.0864], ["Ge", 0.1349, 0.37, 0.0447], ["Ge", 0.3862, 0.1256, 0.0429], ["Ge", 0.1163, 0.8809, 0.0467], ["Ge", 0.3767, 0.626, 0.036], ["Ge", 0.6197, 0.3847, 0.05], ["Ge", 0.8668, 0.1135, 0.0431], ["Ge", 0.6419, 0.8766, 0.0397], ["Ge", 0.878, 0.6219, 0.0397], ["Ge", 0.0183, 0.2263, 0.0078], ["Ge", 0.2312, 0.0207, 0.0067], ["Ge", 0.9865, 0.7737, 0.9989], ["Ge", 0.2805, 0.4586, 0.9968], ["Ge", 0.5027, 0.2707, 0.0025], ["Ge", 0.7789, 0.9795, 0.9852], ["Ge", 0.5351, 0.7303, 0.9953], ["Ge", 0.7272, 0.5065, 0.0016], ["O", 0.085, 0.7586, 0.8836], ["Lu", 0.1559, 0.1377, 0.5229], ["O", 0.2077, 0.5282, 0.8704], ["Lu", 0.5615, 0.4281, 0.8299], ["O", 0.0365, 0.8973, 0.6558], ["O", 0.4706, 0.339, 0.5741], ["O", 0.9543, 0.6993, 0.7404], ["Lu", 0.3326, 0.2298, 0.7589], ["Ta", 0.4311, 0.9357, 0.6765], ["Lu", 0.5447, 0.9672, 0.7632], ["O", 0.9449, 0.3692, 0.8144], ["O", 0.4982, 0.7691, 0.942], ["O", 0.8331, 0.199, 0.7027], ["Ta", 0.8629, 0.5056, 0.6134], ["O", 0.6196, 0.6359, 0.4616], ["Ta", 0.8808, 0.447, 0.8636], ["Lu", 0.1603, 0.0194, 0.6369], ["Ta", 0.516, 0.3943, 0.7116], ["O", 0.6262, 0.2155, 0.9757], ["O", 0.9231, 0.635, 0.6541], ["O", 0.8099, 0.9172, 0.6373], ["Ta", 0.8468, 0.5967, 0.7073], ["O", 0.1262, 0.3106, 0.8659], ["O", 0.5834, 0.328, 0.6512], ["Lu", 0.065, 0.1965, 0.8157], ["Lu", 0.9394, 0.794, 0.6162], ["O", 0.0768, 0.9656, 0.9265], ["O", 0.5194, 0.9162, 0.6259], ["O", 0.2857, 0.7019, 0.9211], ["O", 0.134, 0.131, 0.9848], ["Ta", 0.2981, 0.7507, 0.7897], ["O", 0.5263, 0.0831, 0.476], ["O", 0.904, 0.1459, 0.7829], ["O", 0.8682, 0.3621, 0.4562], ["Lu", 0.8153, 0.3068, 0.766], ["O", 0.9619, 0.5943, 0.8242], ["O", 0.9646, 0.2707, 0.9597], ["O", 0.7425, 0.4104, 0.589], ["O", 0.8828, 0.8626, 0.9698], ["O", 0.5207, 0.0075, 0.8774], ["O", 0.3465, 0.0539, 0.6316], ["O", 0.3624, 0.8946, 0.4597], ["Ta", 0.555, 0.6749, 0.7475], ["Lu", 0.908, 0.0188, 0.6815], ["O", 0.7038, 0.021, 0.8035], ["O", 0.2049, 0.4848, 0.949], ["Ta", 0.4349, 0.6706, 0.8916], ["Lu", 0.1759, 0.8585, 0.5341], ["O", 0.8811, 0.4663, 0.7369], ["Ta", 0.6871, 0.0239, 0.5046], ["O", 0.675, 0.3416, 0.7209], ["O", 0.8683, 0.6277, 0.5743], ["O", 0.6312, 0.6135, 0.9795], ["O", 0.7585, 0.9037, 0.8836], ["O", 0.6461, 0.9417, 0.9567], ["Lu", 0.0347, 0.5906, 0.5427], ["O", 0.4879, 0.0594, 0.7065], ["O", 0.1656, 0.631, 0.7889], ["O", 0.2872, 0.9297, 0.9662], ["O", 0.0691, 0.7541, 0.5694], ["O", 0.3826, 0.305, 0.6941], ["Ta", 0.2048, 0.8627, 0.9207], ["Ta", 0.4228, 0.996, 0.5769], ["Lu", 0.3921, 0.2447, 0.6319], ["O", 0.5087, 0.8231, 0.7075], ["O", 0.6393, 0.21, 0.5349], ["O", 0.7633, 0.4907, 0.665], ["O", 0.3421, 0.8629, 0.5649], ["O", 0.4943, 0.4166, 0.4808], ["O", 0.9988, 0.0758, 0.8613], ["O", 0.5719, 0.7456, 0.8725], ["O", 0.3457, 0.9045, 0.7707], ["O", 0.4617, 0.1067, 0.797], ["O", 0.7607, 0.4121, 0.9602], ["O", 0.3612, 0.709, 0.8405], ["Lu", 0.1232, 0.4596, 0.8161], ["O", 0.9164, 0.3538, 0.6446], ["O", 0.5372, 0.1395, 0.6048], ["Ta", 0.0494, 0.2823, 0.6102], ["O", 0.7611, 0.1369, 0.4704], ["O", 0.2635, 0.1701, 0.905], ["O", 0.0334, 0.2375, 0.5567], ["O", 0.6631, 0.2345, 0.8959], ["O", 0.1483, 0.0131, 0.5728], ["Lu", 0.3463, 0.084, 0.8537], ["O", 0.2146, 0.0835, 0.7975], ["Ta", 0.6227, 0.2834, 0.5853], ["O", 0.9751, 0.5356, 0.9043], ["Ta", 0.1918, 0.987, 0.7463], ["O", 0.2049, 0.7261, 0.4877], ["O", 0.6797, 0.2975, 0.8083], ["O", 0.1873, 0.3222, 0.7817], ["Ta", 0.7646, 0.2511, 0.9388], ["O", 0.8738, 0.3068, 0.8922], ["O", 0.5893, 0.5586, 0.7844], ["Lu", 0.9453, 0.9091, 0.8832], ["O", 0.3511, 0.1186, 0.5455], ["O", 0.4586, 0.5121, 0.8864], ["O", 0.8222, 0.091, 0.9472], ["O", 0.0897, 0.7183, 0.9616], ["O", 0.4655, 0.3686, 0.766], ["O", 0.7466, 0.1899, 0.6231], ["Ta", 0.7586, 0.3041, 0.6674], ["O", 0.3774, 0.6635, 0.752], ["Lu", 0.3073, 0.3505, 0.896], ["Ta", 0.6092, 0.8895, 0.903], ["O", 0.2825, 0.9184, 0.8761], ["O", 0.7876, 0.9541, 0.7308], ["O", 0.7305, 0.4919, 0.8589], ["O", 0.7895, 0.0136, 0.5481], ["O", 0.0186, 0.459, 0.5909], ["O", 0.566, 0.7959, 0.7854], ["O", 0.0182, 0.1431, 0.6416], ["O", 0.1115, 0.1538, 0.451], ["O", 0.7147, 0.8741, 0.4787], ["O", 0.1437, 0.8385, 0.7846], ["Lu", 0.0741, 0.1679, 0.9147], ["O", 0.2093, 0.2839, 0.6184], ["O", 0.7136, 0.6772, 0.7215], ["O", 0.2662, 0.9127, 0.693], ["O", 0.2212, 0.1234, 0.7173], ["O", 0.0235, 0.9887, 0.7408], ["O", 0.5667, 0.9726, 0.5471], ["Ta", 0.1234, 0.6043, 0.9128], ["O", 0.9213, 0.8578, 0.8129], ["O", 0.3894, 0.3568, 0.9726], ["O", 0.4358, 0.2777, 0.854], ["O", 0.0721, 0.976, 0.4931], ["O", 0.5119, 0.5512, 0.701], ["Lu", 0.6863, 0.0089, 0.6034], ["Ta", 0.8522, 0.9896, 0.7803], ["Lu", 0.4554, 0.255, 0.509], ["O", 0.2765, 0.2656, 0.486], ["Ta", 0.0146, 0.7206, 0.7925], ["Lu", 0.6068, 0.1555, 0.8403], ["O", 0.0139, 0.5322, 0.4848]]}, "definitions": "The barrier for holes is the channel's valence edge less the insulator's, and that for electrons is the insulator's conduction edge less the channel's. By our own rule, the glass's valence edge passes over one filled level for every 20 anions, which in oxides usually puts it 0.2 to 0.7 eV under the highest, and with nitrogen can put it further. Its conduction edge passes over up to as many empty levels that are spread over fewer than ten atoms.", "run_times": ["r²SCAN and HSE06 on the channel's crystal in our DFT code (8 atoms): 44 s on 16 vCPUs (Intel Xeon).", "melt, quench and vibrations of the glass with PET-MAD, 6 runs (96 atoms): 1,146 to 2,656 s each on 4 vCPUs (AMD EPYC, Intel Xeon).", "r²SCAN relaxation of the glass in our DFT code, 6 runs (96 atoms): 163 to 670 s each on 16 vCPUs (AMD EPYC, Intel Xeon).", "levels of the glass in our DFT code, once with HSE06 and twice with dielectric-dependent PBE0, 6 runs (96 atoms): 315 to 1,113 s each on 16 vCPUs (AMD EPYC, Intel Xeon).", "melt and quench of the insulator on the channel with PET-MAD, 10 runs (224 atoms): 514 to 1,207 s each on 16 vCPUs (AMD EPYC, Intel Xeon).", "r²SCAN relaxation of the stack in our DFT code, 10 runs (224 atoms): 328 to 553 s each on 16 vCPUs (AMD EPYC, Intel Xeon)."]}